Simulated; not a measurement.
{"formula": "Ag7Zn2GaSn2", "space_group": "Cmmm", "property": "plasma frequency and Fermi velocity", "method": {"name": "r²SCAN", "program": "The DFT code and BoltzTraP2 26.3.1", "known_error": "In our tests on 28 metals, its plasma frequencies missed the measured ones by 13% in the median and were mostly too high, most of all in the magnets Fe and FeSn, at 1.7 and 2.6 times the measured."}, "notes": ["BoltzTraP2 interpolated the bands from 2800 irreducible k-points. The sums over the Fermi surface are at 300 K, without spin–orbit coupling. The plasma frequency is Drude's, unscreened. All electrons are taken to have one mean free path λ, which isn't calculated. Correlations that make electrons heavier are left out.", "The remaining notes are on the crystal's structure and ground state.", "r²SCAN puts grey tin, the reference for Sn, about 0.1 eV per atom too far below white tin, the metal (against the real difference in Mehl et al., arXiv:2010.07168). So a metal's formation energy can be about 0.1 eV too high for each Sn atom, as our fit to measured intermetallics also finds, with a wide scatter. That changes its energy above the hull only where elemental Sn is a competing phase."], "structure": {"cell": {"a": 5.765, "b": 6, "c": 12.824}, "sites": [["Ag", "2a", 0, 0, 0], ["Ag", "4h", 0.2372, 0, 0.5], ["Ag", "8m", 0.25, 0.25, 0.1561], ["Zn", "4k", 0, 0, 0.3121], ["Ga", "2b", 0.5, 0, 0], ["Sn", "4l", 0, 0.5, 0.3173]], "relaxed_in": "r²SCAN", "starting_structure": "a calculated one from the Alexandria database"}, "values": {"plasma_frequency_eV": 6.66, "rms_fermi_velocity_1e5_m_per_s": 10.1, "resistivity_times_mean_free_path_1e-16_ohm_m2": 11.6, "lowest_plasma_frequency_eV": 5.99, "highest_plasma_frequency_eV": 7.27, "resistivity_times_mean_free_path_along_best_axis_1e-16_ohm_m2": 9.67, "resistivity_times_mean_free_path_along_worst_axis_1e-16_ohm_m2": 14.7}, "ground_state": {"method": "r²SCAN", "program": "dft", "energy_above_hull_meV_per_atom": 109, "magnetic_order": "none"}, "notes_on_the_results": {"notes": ["The plasma frequency is 7.27 eV along a, 6.67 along b and 5.99 along c, with a root mean square of 6.66. On their own k-mesh, these sums have 0.31 states per eV and atom at the Fermi level.", "The resistivity times λ is 9.67 × 10⁻¹⁶ Ω m² along a, 11.4 along b and 14.7 along c, with a harmonic mean of 11.6."]}, "run_times": {"this_property": ["r²SCAN single point with band energies, 13 runs (12 atoms, 196 k-points): from 13 s (bands at 182 k-points) to 55 s (bands at 320 k-points) on 16 vCPUs (Intel Xeon), summing to 7.2 min.", "BoltzTraP2, band interpolation and Boltzmann transport, 5 runs (12 atoms, 7 bands): from 14 s (182 irreducible k-points) to 84 s (2,800 irreducible k-points) on 4 vCPUs, summing to 2.6 min.", "Together these used 2.1 vCPU-hours."]}}